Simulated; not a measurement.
{"formula": "Rb3NI", "space_group": "P-1", "property": "band gap", "method": {"name": "HSE06, without phonons or spin–orbit coupling", "program": "dft", "known_error": "In our tests HSE06 left no gap in two magnets that are measured to have one of about 1 eV or more."}, "notes": ["The calculation keeps the crystal's symmetry, so it could miss a gap that needs orbitals or charges to order, or atoms to pair.", "The remaining notes are on the crystal's structure and ground state.", "r²SCAN+rVV10 can give a metal moments that are too large, or that the real one lacks, and can choose the wrong order."], "caution": "Some of these results are doubtful; see the notes after them.", "values": {"band_gap_eV": 0.0, "sizes_of_the_largest_moments_within_atomic_spheres_μB": {"N": 0.19}}, "structure": {"cell": {"a": 4.738, "b": 10.491, "c": 11.38, "alpha": 105.73, "beta": 100.6, "gamma": 93.36}, "sites": [["Rb", "2i", 0.0243, 0.2817, -0.0035], ["Rb", "2i", 0.3055, 0.8997, 0.6724], ["Rb", "2i", 0.3915, 0.4336, 0.7171], ["N", "2i", 0.41, 0.5381, 0.0018], ["I", "2i", 0.1651, 0.8387, 0.3368]], "relaxed_in": "r²SCAN+rVV10", "starting_structure": "a calculated one from the Alexandria database"}, "ground_state": {"method": "r²SCAN+rVV10", "program": "dft", "energy_above_hull_meV_per_atom": 61, "band_gap_eV": 0.0, "band_gap_with_spin_orbit_eV": 0.0, "magnetic_order": "ferromagnetic", "kind_of_order_is_decided_in_this_method": false}, "notes_on_the_results": {"notes": ["Neither spin has a gap at the Fermi level in HSE06.", "HSE06's run for the gap ends with other moments than the ground state's: the net moment per formula unit goes from 0.64 to 1.03 μB.", "The remaining notes are on the crystal's structure and ground state.", "The crystal's relaxation moved far from the starting structure.", "The magnetic order is undecided, since the lowest states are too close to rank with confidence."]}, "run_times": {"this_property": ["HSE06 single point with band energies (10 atoms, 30 k-points, bands at 11 k-points, spin-polarised): 52 s on 32 vCPUs (AMD EPYC)."]}}